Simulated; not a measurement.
{"formula": "AlPO4", "space_group": "P6_222", "property": "electronic permittivity and Born charges", "method": {"name": "HSE06 perturbation theory, with the ions held, on the structure from r²SCAN", "program": "dft", "known_error": "In our tests of HSE06 on 19 crystals without moments, the electronic permittivity was typically 2% from the measured one, and at worst 35% too low."}, "notes": ["The indices and the reflectance, at normal incidence, hold well below the gap and above the vibrations, and the polarisability is by Clausius and Mossotti's relation. A single permittivity is a mean over directions, and the single index and the reflectance follow from the mean electronic permittivity. The principal indices are listed lowest first, and the birefringence is their spread.", "Tensors have x along a and y in the plane of a and b, and a Born tensor is that of the atom at its site's listed position, with a row for each direction of the field.", "The remaining notes are on the crystal's structure and ground state.", "A real form can lie above another if it is made at high pressure or temperature. DFT can also misrank two forms, as r²SCAN puts rutile above anatase, and hcp Co above bcc.", "The gap in r²SCAN is typically 20 to 30% too narrow, by our tests."], "caution": "Some of these results are doubtful; see the notes after them.", "structure": {"cell": {"a": 5.122, "c": 11.27}, "sites": [["Al", "3c", 0.5, 0, 0], ["P", "3d", 0.5, 0, 0.5], ["O", "12k", 0.1939, 0.4203, 0.2441]], "relaxed_in": "r²SCAN", "starting_structure": "a measured one from the Crystallography Open Database"}, "values": {"electronic_permittivity": 2.16, "refractive_index": 1.47, "principal_refractive_indices": [1.466, 1.466, 1.473], "birefringence": 0.006, "reflectance_below_the_gap": 0.036, "electronic_polarisability_Å3_per_formula_unit": 5.67, "electronic_permittivity_tensor": [[2.15, 0, 0], [0, 2.15, 0], [0, 0, 2.17]], "born_charges_e": [{"site": "Al", "mean": 2.96, "tensor": [[2.58, 0, 0], [0, 3.28, 0], [0, 0, 3.01]]}, {"site": "P", "mean": 3.64, "tensor": [[3.34, 0, 0], [0, 3.88, 0], [0, 0, 3.7]]}, {"site": "O", "mean": -1.65, "tensor": [[-2.25, 0.08, -0.86], [0.08, -1.02, 0.06], [-0.86, 0.06, -1.68]]}]}, "measured": ["Measured on AlPO4 (P3221): electronic permittivity 2.35 (along c, optical value quoted from Weber's handbook).", "Measured on AlPO4 (P3221): electronic permittivity 2.32 (in the basal plane, optical value quoted from Weber's handbook).", "Measured on AlPO4 (berlinite, P3121): refractive index 1.524 (mean of ordinary and extraordinary indices, wavelength not clearly stated).", "Measured on AlPO4 (berlinite): refractive index 1.529 (at 589 nm, single tabulated index).", "Measured on AlPO4 (berlinite, P3121): refractive index 1.524 (at 589 nm)."], "ground_state": {"method": "r²SCAN", "program": "dft", "energy_above_hull_meV_per_atom": 14, "magnetic_order": "none"}, "notes_on_the_results": {"notes": ["The structure's stability wasn't tested in HSE06. In r²SCAN a vibration at Γ is imaginary, at 75i cm⁻¹.", "The remaining notes are on the crystal's structure and ground state.", "Its volume ends 5% larger than in the measured structure from which it began, which is beyond the usual error.", "The crystal lies 14 meV per atom above another structure of this formula, a measured one (COD 9010367) in space group P3_121."]}, "run_times": {"this_property": ["HSE06 single point (18 atoms, 18 k-points): 11 s on 16 vCPUs (AMD EPYC).", "HSE06 DFPT permittivity and Born charges with their ground state (18 atoms, 18 k-points): 2.2 min on 16 vCPUs (AMD EPYC).", "Together these used 38 vCPU-minutes."]}}